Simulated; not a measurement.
{"formula": "SrHfTe3", "space_group": "C2", "property": "Bader charges", "method": {"name": "r²SCAN+rVV10, with Bader's analysis of the density", "program": "our DFT code", "known_error": "In our tests on over 100 crystals, our DFT code's and VASP's mean charges of an element differed by 0.01 e in the median, and by about 0.3 e at most, in perchlorates, where our DFT code's match a calculation with all the electrons."}, "notes": ["A Bader charge is not an oxidation state: in a salt it's usually smaller, and in an alloy it also counts how the atoms share the space.", "Our own script averages the atoms' charges, and gives any maximum of the density on a bond between two like atoms of a non-metal or metalloid to those atoms.", "The values leave out spin–orbit coupling.", "The remaining notes are on the crystal's structure and ground state.", "Without spin–orbit coupling, a narrow gap in r²SCAN+rVV10 of a compound of Sb, Te, Hg or Tl can be too wide as well as too narrow.", "With spin–orbit coupling a gap in r²SCAN+rVV10 is usually too narrow, so it needn't be nearer the real one than the gap without."], "caution": "The crystal's structure or ground state is in some doubt; see the notes after the results.", "values": {"mean_charges_e": {"Sr": 1.47, "Hf": 1.89, "Te": -1.12}, "mean_basin_volumes_Å3": {"Sr": 20.3, "Hf": 15.2, "Te": 47.9}}, "structure": {"cell": {"a": 7.393, "b": 12.978, "c": 7.88, "beta": 106.87}, "sites": [["Sr", "2a", 0, 0, 0], ["Sr", "2b", 0, 0.1479, 0.5], ["Hf", "2a", 0, 0.3293, 0], ["Hf", "2a", 0, 0.665, 0], ["Te", "4c", 0.193, 0.4982, 0.227], ["Te", "4c", 0.2416, 0.6867, 0.7706], ["Te", "4c", 0.2497, 0.3165, 0.7749]], "relaxed_in": "r²SCAN+rVV10", "starting_structure": "a calculated one from the Alexandria database"}, "ground_state": {"method": "r²SCAN+rVV10", "program": "our DFT code", "energy_above_hull_meV_per_atom": 96, "magnetic_order": "none"}, "notes_on_the_results": {"notes": ["The remaining notes are on the crystal's structure and ground state.", "Another structure of this formula, one built by analogy with a form of SrHfS₃, in space group Pnma, lies 21 meV per atom below the crystal."]}, "run_times": {"this_property": ["Our DFT code, r²SCAN+rVV10 single point with Bader charges (10 atoms, 108 k-points): 13 s on 16 vCPUs (AMD EPYC)."]}}